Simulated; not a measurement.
{"formula": "Zr3Rh2PtZn3", "space_group": "P-62m", "property": "plasma frequency and Fermi velocity", "method": {"name": "r²SCAN", "program": "The DFT code and BoltzTraP2 26.3.1", "known_error": "In our tests on 28 metals, its plasma frequencies missed the measured ones by 13% in the median and were mostly too high, most of all in the magnets Fe and FeSn, at 1.7 and 2.6 times the measured."}, "notes": ["BoltzTraP2 interpolated the bands from 703 irreducible k-points. The sums over the Fermi surface are at 300 K, without spin–orbit coupling. The plasma frequency is Drude's, unscreened. All electrons are taken to have one mean free path λ, which isn't calculated. Correlations that make electrons heavier are left out."], "structure": {"cell": {"a": 7.123, "c": 3.474}, "sites": [["Zr", "3f", 0.4033, 0, 0], ["Rh", "2d", "1/3", "2/3", 0.5], ["Pt", "1a", 0, 0, 0], ["Zn", "3g", 0.7334, 0, 0.5]], "relaxed_in": "r²SCAN", "starting_structure": "a calculated one from the Open Quantum Materials Database"}, "values": {"plasma_frequency_eV": 3.46, "rms_fermi_velocity_1e5_m_per_s": 3.31, "resistivity_times_mean_free_path_1e-16_ohm_m2": 15.1, "lowest_plasma_frequency_eV": 2.84, "highest_plasma_frequency_eV": 4.46, "resistivity_times_mean_free_path_along_best_axis_1e-16_ohm_m2": 9.55, "resistivity_times_mean_free_path_along_worst_axis_1e-16_ohm_m2": 21.2}, "ground_state": {"method": "r²SCAN", "program": "dft", "energy_above_hull_meV_per_atom": 44, "magnetic_order": "none"}, "notes_on_the_results": {"notes": ["The plasma frequency is 2.84 eV in the ab plane and 4.46 along c, with a root mean square of 3.46. On their own k-mesh, these sums have 0.71 states per eV and atom at the Fermi level.", "The resistivity times λ is 21.2 × 10⁻¹⁶ Ω m² in the ab plane and 9.55 along c, with a harmonic mean of 15.1."]}, "run_times": {"this_property": ["r²SCAN single point with band energies, 2 runs (9 atoms, 396 k-points): 20 s (bands at 56 k-points) and 27 s (bands at 120 k-points) on 4 vCPUs (AMD EPYC).", "r²SCAN single point with band energies, 5 runs (9 atoms, 396 k-points): from 14 s (bands at 294 k-points) to 28 s (bands at 703 k-points) on 16 vCPUs (AMD EPYC), summing to 99 s.", "BoltzTraP2, band interpolation and Boltzmann transport, 4 runs (9 atoms, 7 bands): from 5 s (56 irreducible k-points) to 12 s (703 irreducible k-points) on 4 vCPUs (AMD EPYC), summing to 27 s.", "Together these used 31 vCPU-minutes."]}}